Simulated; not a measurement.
{"material": "amorphous Y₀.₇Si₀.₃O₁.₆₅ on monolayer MoS₂", "family": "amorphous insulators on monolayer channels", "design": {"channel": "MoS2", "host": "Y", "guest": "Si", "share": 0.3, "nitrogen": 0}, "what": "one cell of amorphous Y₀.₇Si₀.₃O₁.₆₅", "formula": "Y28O66Si12", "method": "Quenched from the melt with the learned potential PET-MAD, which also gave the vibrations, and relaxed with its cell in r²SCAN (our DFT code). The gap with vibrations is from one snapshot, so its difference from the gap at rest is noisy. A gap is at Γ. It passes over one filled level for every 20 anions, and up to as many empty ones that are spread over fewer than ten atoms. The optical permittivity is from r²SCAN in VASP.", "check_against_measurements": {"summary": "This method failed its check, against 20 barriers for holes by photoemission on MoS₂ and WS₂ of one or more layers. A change of insulator was 1.31 eV off (root mean square), where 0.5 was allowed and predicting no change gives 1.28. The values were 1.0 eV off, and the worst, one each of TiO₂ and ZnO, 2.5 eV. Three changes of channel on silica were 0.95 eV off, against 0.57. Six conduction edges by internal photoemission were from 0.4 eV too low to 1.4 eV too high. These figures are from before hydrogen was tethered to the anions in the melt. The channel's gap, which the barrier for electrons subtracts, is unchecked, as are the density, the permittivity and the bonds.", "properties": {}}, "caveats": ["By our own rule, a cell is partly crystallised if its cations' strongest Bragg peak is over half a perfect crystal's. Glassy ones have 0.15 to 0.4 of it, and some lie between.", "The hybrid's gaps of these glasses can miss those of real films by about 2 eV either way. Silica's is 9.9 eV against a measured 8.9 (Afanas'ev and Stesmans, 2000)."], "quench_ps": 13.8, "partly_crystallised": false, "density_g_cm3": 4.377, "optical_permittivity_zz": 3.344, "gap_ev": {"r2scan": 4.566, "hse06": 5.583, "dielectric_dependent_pbe0": 6.774, "dielectric_dependent_pbe0_with_vibrations": 6.311}, "cations": {"Si": {"anions_around": 4.0, "median_bond_angstrom": 1.628}, "Y": {"anions_around": 6.679, "median_bond_angstrom": 2.311}}, "largest_force_left_ev_angstrom": 0.299, "structure_from_learned_potential": {"lattice_angstrom": [[11.423, 0.0, 0.0], [0.0, 11.423, 0.0], [0.0, 0.0, 11.423]], "sites_fractional": [["O", 0.7347, 0.7096, 0.9798], ["Y", 0.5695, 0.4762, 0.4598], ["O", 0.1711, 0.163, 0.0004], ["O", 0.2871, 0.3174, 0.58], ["Si", 0.1994, 0.0087, 0.3716], ["Si", 0.2277, 0.4166, 0.23], ["Si", 0.6308, 0.4246, 0.7561], ["Y", 0.8392, 0.807, 0.6777], ["Y", 0.6515, 0.8818, 0.9372], ["Y", 0.8944, 0.6258, 0.3854], ["O", 0.2829, 0.3075, 0.8714], ["O", 0.4701, 0.6161, 0.5565], ["O", 0.1367, 0.7823, 0.6532], ["O", 0.6779, 0.4233, 0.6224], ["O", 0.3012, 0.615, 0.819], ["O", 0.9469, 0.07, 0.2065], ["O", 0.4507, 0.8243, 0.8999], ["Y", 0.1453, 0.7802, 0.8449], ["O", 0.9636, 0.7107, 0.7902], ["O", 0.8182, 0.9243, 0.0505], ["O", 0.6931, 0.5327, 0.8301], ["O", 0.9476, 0.9762, 0.6341], ["O", 0.5533, 0.4568, 0.241], ["Y", 0.9588, 0.2204, 0.8036], ["O", 0.6728, 0.093, 0.9398], ["O", 0.6274, 0.2971, 0.8227], ["O", 0.2864, 0.7036, 0.4518], ["O", 0.5082, 0.0585, 0.47], ["O", 0.416, 0.8226, 0.6175], ["O", 0.6771, 0.971, 0.3054], ["O", 0.5099, 0.894, 0.1027], ["O", 0.1205, 0.2026, 0.6969], ["Y", 0.9966, 0.5275, 0.8158], ["Y", 0.2042, 0.7401, 0.2727], ["Y", 0.3789, 0.21, 0.4322], ["Y", 0.0074, 0.4501, 0.0981], ["O", 0.472, 0.1962, 0.9762], ["O", 0.1001, 0.6097, 0.9846], ["O", 0.0731, 0.6659, 0.381], ["Y", 0.9878, 0.2301, 0.3227], ["O", 0.4223, 0.1346, 0.26], ["Y", 0.4778, 0.9634, 0.2835], ["Y", 0.5466, 0.973, 0.6335], ["O", 0.6372, 0.8129, 0.7375], ["O", 0.2155, 0.9613, 0.793], ["O", 0.6641, 0.2275, 0.2052], ["O", 0.9419, 0.5624, 0.5651], ["Y", 0.3167, 0.0979, 0.8752], ["Si", 0.1453, 0.3123, 0.6072], ["O", 0.2873, 0.7709, 0.0677], ["Y", 0.3225, 0.4352, 0.7431], ["Y", 0.4837, 0.6929, 0.7527], ["Si", 0.4127, 0.7369, 0.5019], ["O", 0.2627, 0.0571, 0.4895], ["O", 0.876, 0.5338, 0.9717], ["Y", 0.9198, 0.7355, 0.0845], ["Y", 0.6797, 0.7796, 0.3527], ["O", 0.5021, 0.097, 0.7778], ["Y", 0.1297, 0.0049, 0.1158], ["O", 0.823, 0.9223, 0.8301], ["O", 0.5007, 0.481, 0.7484], ["Y", 0.4796, 0.2748, 0.1567], ["Y", 0.1283, 0.6279, 0.5521], ["O", 0.3129, 0.9812, 0.0233], ["O", 0.0941, 0.9287, 0.424], ["O", 0.2779, 0.9252, 0.2849], ["Y", 0.7977, 0.13, 0.1025], ["Si", 0.7413, 0.5709, 0.9582], ["O", 0.8583, 0.1923, 0.6419], ["O", 0.8151, 0.3222, 0.3925], ["Si", 0.3925, 0.8612, 0.0275], ["O", 0.3323, 0.3486, 0.2899], ["O", 0.9254, 0.0996, 0.9478], ["Y", 0.1416, 0.9696, 0.6202], ["Si", 0.5323, 0.5232, 0.1154], ["Y", 0.7526, 0.4122, 0.2352], ["Si", 0.5733, 0.1739, 0.8798], ["Si", 0.1825, 0.2989, 0.9701], ["Y", 0.866, 0.3835, 0.5718], ["O", 0.5478, 0.2936, 0.4384], ["O", 0.0963, 0.3854, 0.268], ["O", 0.7226, 0.0174, 0.5819], ["O", 0.8909, 0.3862, 0.7602], ["Si", 0.8552, 0.0678, 0.5764], ["O", 0.0263, 0.8915, 0.9615], ["O", 0.1551, 0.1157, 0.2903], ["Y", 0.9231, 0.9212, 0.3273], ["O", 0.4922, 0.7946, 0.399], ["O", 0.8958, 0.5498, 0.2062], ["O", 0.0598, 0.3532, 0.9237], ["O", 0.8794, 0.0888, 0.4364], ["Si", 0.9027, 0.9596, 0.9389], ["O", 0.1368, 0.4472, 0.6738], ["O", 0.8335, 0.769, 0.2473], ["O", 0.4414, 0.4403, 0.0437], ["O", 0.6671, 0.5015, 0.0599], ["Y", 0.3018, 0.5844, 0.0225], ["O", 0.0556, 0.8393, 0.1909], ["O", 0.7054, 0.5748, 0.3806], ["Y", 0.6734, 0.1481, 0.3988], ["O", 0.2155, 0.3829, 0.0823], ["O", 0.0513, 0.3094, 0.5028], ["O", 0.8922, 0.3018, 0.1483], ["O", 0.8221, 0.7938, 0.4787], ["O", 0.4825, 0.6509, 0.1032], ["O", 0.245, 0.5564, 0.2121]]}, "structure_after_r2scan": {"lattice_angstrom": [[11.658, -0.071, 0.177], [-0.071, 11.155, 0.051], [0.177, 0.051, 11.33]], "sites_fractional": [["O", 0.7765, 0.694, 0.9526], ["Y", 0.6028, 0.4939, 0.5187], ["O", 0.1881, 0.1747, 0.9702], ["O", 0.2997, 0.3454, 0.5611], ["Si", 0.2095, 0.0247, 0.3595], ["Si", 0.2257, 0.4204, 0.2391], ["Si", 0.6448, 0.4001, 0.7613], ["Y", 0.8052, 0.7526, 0.6943], ["Y", 0.6416, 0.8567, 0.9571], ["Y", 0.8759, 0.5984, 0.3997], ["O", 0.3025, 0.3827, 0.8805], ["O", 0.4471, 0.6204, 0.5805], ["O", 0.1475, 0.8188, 0.6496], ["O", 0.7073, 0.3761, 0.6347], ["O", 0.2886, 0.635, 0.814], ["O", 0.9345, 0.0543, 0.2169], ["O", 0.3901, 0.8684, 0.8916], ["Y", 0.1334, 0.7864, 0.8339], ["O", 0.9844, 0.682, 0.7473], ["O", 0.8018, 0.906, 0.0531], ["O", 0.7167, 0.5128, 0.8183], ["O", 0.872, 0.8877, 0.5608], ["O", 0.5893, 0.6949, 0.1628], ["Y", 0.0215, 0.1824, 0.8258], ["O", 0.6538, 0.0712, 0.9551], ["O", 0.6327, 0.2838, 0.847], ["O", 0.2735, 0.7036, 0.4661], ["O", 0.5187, 0.0715, 0.4724], ["O", 0.4093, 0.8429, 0.6197], ["O", 0.6763, 0.0214, 0.279], ["O", 0.4902, 0.9073, 0.0933], ["O", 0.1709, 0.2106, 0.6996], ["Y", 0.0019, 0.498, 0.8144], ["Y", 0.1965, 0.7491, 0.2868], ["Y", 0.3974, 0.2323, 0.4314], ["Y", 0.0142, 0.4423, 0.1041], ["O", 0.4554, 0.1926, 0.9775], ["O", 0.0916, 0.6038, 0.9847], ["O", 0.0344, 0.7056, 0.4032], ["Y", 0.9873, 0.2178, 0.3199], ["O", 0.427, 0.1504, 0.2585], ["Y", 0.4865, 0.9768, 0.2854], ["Y", 0.5564, 0.9809, 0.6365], ["O", 0.6225, 0.8251, 0.7542], ["O", 0.1596, 0.9912, 0.8101], ["O", 0.649, 0.2562, 0.1789], ["O", 0.9392, 0.5256, 0.563], ["Y", 0.3182, 0.0648, 0.8762], ["Si", 0.1654, 0.3196, 0.6019], ["O", 0.3084, 0.7499, 0.093], ["Y", 0.3369, 0.47, 0.7097], ["Y", 0.4615, 0.7209, 0.7706], ["Si", 0.3984, 0.7434, 0.5131], ["O", 0.2619, 0.0912, 0.4743], ["O", 0.8772, 0.4854, 0.9711], ["Y", 0.9168, 0.7318, 0.1082], ["Y", 0.6516, 0.7301, 0.3347], ["O", 0.4993, 0.0949, 0.7807], ["Y", 0.0896, 0.0145, 0.0997], ["O", 0.8254, 0.9083, 0.8207], ["O", 0.5234, 0.4589, 0.7265], ["Y", 0.4693, 0.2946, 0.1435], ["Y", 0.0998, 0.6535, 0.5698], ["O", 0.2725, 0.9741, 0.0457], ["O", 0.1033, 0.9505, 0.4262], ["O", 0.294, 0.9249, 0.3016], ["Y", 0.7751, 0.1082, 0.1225], ["Si", 0.7593, 0.5509, 0.9486], ["O", 0.9553, 0.0846, 0.6644], ["O", 0.8249, 0.3268, 0.3909], ["Si", 0.3687, 0.8699, 0.0383], ["O", 0.3377, 0.3685, 0.2943], ["O", 0.9306, 0.0758, 0.9659], ["Y", 0.1371, 0.0076, 0.6153], ["Si", 0.5498, 0.5973, 0.0698], ["Y", 0.7554, 0.4064, 0.2215], ["Si", 0.5652, 0.1598, 0.8916], ["Si", 0.2076, 0.3168, 0.9634], ["Y", 0.8907, 0.3408, 0.5773], ["O", 0.5625, 0.3243, 0.4377], ["O", 0.0981, 0.3754, 0.2743], ["O", 0.7243, 0.0739, 0.6038], ["O", 0.9284, 0.3294, 0.7592], ["Si", 0.856, 0.0316, 0.581], ["O", 0.0028, 0.8589, 0.9649], ["O", 0.1548, 0.1124, 0.2617], ["Y", 0.9363, 0.908, 0.3531], ["O", 0.4854, 0.7938, 0.4072], ["O", 0.9007, 0.5532, 0.2054], ["O", 0.079, 0.3561, 0.9305], ["O", 0.8796, 0.0915, 0.4482], ["Si", 0.8894, 0.9379, 0.9384], ["O", 0.1445, 0.4545, 0.6673], ["O", 0.8272, 0.7672, 0.2853], ["O", 0.4472, 0.5019, 0.0959], ["O", 0.6643, 0.5061, 0.0505], ["Y", 0.2817, 0.5774, 0.0116], ["O", 0.0549, 0.8407, 0.195], ["O", 0.6837, 0.5409, 0.3445], ["Y", 0.6805, 0.1667, 0.4147], ["O", 0.2318, 0.3783, 0.0923], ["O", 0.0686, 0.2877, 0.5084], ["O", 0.8986, 0.2885, 0.1563], ["O", 0.7253, 0.6709, 0.529], ["O", 0.5275, 0.6695, 0.9468], ["O", 0.2171, 0.5631, 0.2151]]}, "run_times": ["r²SCAN and HSE06 on the channel in our DFT code, 2 runs (3 to 12 atoms): 8 to 30 s each on 16 vCPUs (AMD EPYC, Intel Xeon).", "melt, quench and vibrations of the glass with PET-MAD, 6 runs (106 atoms): 1,943 to 2,225 s each on 4 vCPUs (AMD EPYC).", "r²SCAN relaxation of the glass in our DFT code, 6 runs (106 atoms): 108 to 1,017 s each on 16 vCPUs (AMD EPYC, Intel Xeon).", "levels of the glass in our DFT code, once with HSE06 and twice with dielectric-dependent PBE0, 6 runs (106 atoms): 289 to 596 s each on 16 vCPUs (AMD EPYC, Intel Xeon).", "melt and quench of the film with PET-MAD, 16 runs (126 atoms): 1,366 to 2,150 s each on 4 vCPUs (AMD EPYC).", "relaxation of the sheet on the film with PET-MAD and D3, 16 runs (162 atoms): 492 to 650 s each on 4 vCPUs (AMD EPYC).", "r²SCAN+rVV10 relaxation of the stack in our DFT code, 16 runs (162 atoms): 65 to 199 s each on 16 vCPUs (AMD EPYC, Intel Xeon)."]}